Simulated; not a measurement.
{"formula": "Ti3CrPd12", "space_group": "P4/mmm", "property": "magnetic ground state among collinear orders", "method": {"name": "r²SCAN", "program": "dft", "known_error": "On metals of V to Ni other than oxides and halides in our tests, it told rightly whether a magnet has a net moment or is an antiferromagnet in 82 of 96, made strong magnets' net moments 14% too large on average, and gave moments to 13 of 22 that have no magnetic order. Its competing phases and elements may have used any of our builds. Put on one zero, their energies agreed within 0.13 meV per atom in nine of ten, but about one magnetic run in fifty ended in another state."}, "notes": ["The moments are spins alone, and a site's is that within a sphere whose radius is about 0.4 of its atom's shortest bond.", "A label such as Ti2 counts that element's sites, in the structure's order.", "Plain r²SCAN's moments in the antiferromagnetic metals that we tested were about right where the measured ones are large, but 1 to 2 μB too high where those are about 2 μB or less. Plain r²SCAN also gives moments, small or large, to many metals that have no magnetic order."], "caution": "Some of these results are doubtful; see the notes after them.", "structure": {"cell": {"a": 3.894, "c": 15.613}, "sites": [["Ti", "1a", 0, 0, 0], ["Ti", "2g", 0, 0, 0.2535], ["Cr", "1b", 0, 0, 0.5], ["Pd", "1c", 0.5, 0.5, 0], ["Pd", "1d", 0.5, 0.5, 0.5], ["Pd", "2h", 0.5, 0.5, 0.2476], ["Pd", "4i", 0, 0.5, 0.1236], ["Pd", "4i", 0, 0.5, 0.3711]], "relaxed_in": "r²SCAN", "starting_structure": "a calculated one from the Alexandria database"}, "values": {"magnetic_order": "antiferromagnetic", "kind_of_order_is_decided_in_this_method": false, "net_moment_μB_per_formula_unit": 0.0, "site_moments_μB": {"Ti2": [0.12, -0.12], "Cr": [3.53, -3.53]}, "list_of_orders": [{"order": "the ground state's order (spins opposed in all of the Cr–Cr pairs at 3.90 Å and none at 15.58 Å)", "energy_meV_per_magnetic_atom": -7.8}, {"order": "spins opposed in all of the Cr–Cr pairs at 3.90 Å and all at 15.58 Å", "energy_meV_per_magnetic_atom": -4.8}, {"order": "parallel spins", "energy_meV_per_magnetic_atom": 0}, {"order": "spins opposed in none of the Cr–Cr pairs at 3.90 Å and all at 15.58 Å", "energy_meV_per_magnetic_atom": 0.5}]}, "ground_state": {"method": "r²SCAN", "program": "dft", "energy_above_hull_meV_per_atom": 0}, "notes_on_the_results": {"notes": ["By their coarse meshes of k-points, the list's energies can be several meV off.", "The magnetic order is undecided, since the lowest states are too close to rank with confidence. One of them has a net moment of 3.4 μB per formula unit, and the values are for another. Spins are opposed in all of the Cr–Cr pairs at 3.89 Å and in none at 5.51 Å. The spins form alternating (110) layers, 2.8 Å apart.", "This is the lowest state found from seven collinear starts. The list's distances and energies, per Cr, are from rougher runs with fewer k-points, on the structure relaxed from parallel spins. With the two compared states relaxed and with the full k-points, this state lies 3.9 meV per Cr below parallel spins. The list leaves out further states, from +11.8 up.", "By our own fit to the orders' energies, the couplings compete. So a non-collinear order, which this search leaves out, may be lower."]}}